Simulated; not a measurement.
{"formula": "Mg2RhAg", "space_group": "Fm-3m", "property": "orbital make-up of the electronic states", "method": {"name": "r²SCAN, with Löwdin's projections of the states", "program": "our DFT code", "known_error": "In our tests on 61 crystals, our DFT code and VASP agreed within 0.05 eV on a centre and 1 point on a share nine times in ten, but another choice of orbitals often changes a share by 10 to 60% of itself, and typically moves a centre by 0.1 eV, or by 0.3 for an early metal's d and 0.7 for a metal's p."}, "notes": ["Our DFT code projects the states on free atoms' orbitals, made orthogonal by Löwdin's method, and our own script averages over energy, so counts and shares are approximate.", "A shell's centre is the mean energy of the middle 80% of its filled states, over all its element's atoms, and its marks are the means around their 10% and 90% points. Its count includes its share of the bonds, so a formally empty shell has one too.", "Energies are from the Fermi level, and states are counted down to −12 eV. A shell may have gaps between its marks, so its centre is a mean and needn't be a level. Weight in a distant band can pull a mark far out, and the centre too.", "Densities of states are of both spins, and are converged to about 5%, except beside narrow peaks and in dips. Those at the Fermi level are averaged over about 0.1 eV, so beside a steep edge they take in its tail."], "caution": "Some of these results are doubtful; see the notes after them.", "structure": {"cell": {"a": 6.359}, "sites": [["Mg", "8c", 0.25, 0.25, 0.25], ["Rh", "4a", 0, 0, 0], ["Ag", "4b", 0.5, 0.5, 0.5]], "relaxed_in": "r²SCAN", "starting_structure": "a calculated one from the Materials Project"}, "values": {"filled_shells": {"Rh 4d": {"electrons_per_atom": 9.0, "centre_eV": -2.0, "lower_mark_eV": -3.4, "upper_mark_eV": -1.2}, "Ag 4d": {"electrons_per_atom": 9.9, "centre_eV": -5.58, "lower_mark_eV": -6.0, "upper_mark_eV": -4.7}}, "states_at_the_fermi_level_per_eV_per_atom": 0.37, "mean_states_per_eV_per_atom_in_ranges_from_the_fermi_level": {"−1.5 to 0 eV": 0.48, "−0.3 to 0 eV": 0.38, "0 to 0.3 eV": 0.37, "0 to 1.5 eV": 0.33}, "shares_at_the_fermi_level_percent": {"Rh 4d": 33, "Ag 4d": 4, "the rest": 63}, "states_at_the_fermi_level_per_eV_per_atom_of_its_element": {"Rh 4d": 0.5, "Ag 4d": 0.058}}, "ground_state": {"method": "r²SCAN", "program": "our DFT code", "energy_above_hull_meV_per_atom": 22, "magnetic_order": "none"}, "notes_on_the_results": {"notes": ["Within 1.5 eV of the Fermi level the density of states, per eV and atom and averaged over about 0.1 eV, is highest (1.46) at the lower end of that range. Within 1.5 eV of the Fermi level it is lowest (0.24) at −0.65 eV.", "The rest of the states lies in shells that aren't named, such as most elements' outer s, or in no orbital, as between the atoms. At the Fermi level it is so large that the named shells are a poor description. Most metals' empty p shells aren't projected on, so their neighbours' counts and shares take in part of that weight.", "The remaining notes are on the crystal's structure and ground state.", "The crystal lies 22 meV per atom above another structure of this formula, one from OQMD in space group P4/mmm."]}, "run_times": {"this_property": ["Our DFT code, r²SCAN single point with density of states (4 atoms, 10×10×10 k-mesh, 18×18×18 k-mesh for the density of states): 6 s on 4 vCPUs (AMD EPYC)."]}}